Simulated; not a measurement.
{"step": "MoCl5* → MoCl4* + Cl*", "covered_by": "Si*, 12 in the cell, or 8.9 a nm²", "face": "Mo₃Si(110)", "about": "Part of a network of reactions for the thermal atomic layer deposition of Mo3Si on itself. The slab was cut from the crystal at rev-vdW-DF2's lattice (a = 4.891 Å), and is 6.7 Å thick, with its lowest 44% of atoms held and Si outermost. In rev-vdW-DF2 it had the lowest surface energy of 15 endings of 5 low-index faces that aren't polar, each in its smallest cell, at chemical potentials midway between those of the film's equilibria with its two neighbouring solids. In rev-vdW-DF2's tests of this slab with Cl, CO and an adatom, a finer k-mesh than the energies' moved an energy of adsorption by up to 0.008 eV (0.5%), a wider cell (where the site was the same) by 0.005 eV (0.3%), and more held layers by 0.05 eV (3.1%), where the percentages are of those energies' mean size.", "method": "Plane-wave PAW DFT in our DFT code. rev-vdW-DF2 made the structures and vibrations, from starts that learned potentials proposed, and r²SCAN+rVV10, optB88-vdW and RPBE are single points on those structures. optB88-vdW is close kin to rev-vdW-DF2, so their agreement shows little. RPBE has no dispersion, so it binds large fragments too weakly, to the slab and to each other. A star marks what is adsorbed. Energies are electronic, with no zero-point energy unless they say so. PET-MAD ran with D3 dispersion. The slab is Mo48Si24, with its lowest 32 atoms held, in a cell of 1.35 nm² by 25 Å, with a dipole correction. Its k-mesh is 2×2 shifted for structures and 3×3 shifted for energies, which are extrapolated from a Gaussian smearing of 0.2 eV. Each energy had a search for lower electronic states. rev-vdW-DF2's also tested for a magnet, and the other methods have spin only where it found one. In a bond or a structure the slab's atoms are marked (s) and the layer's (l), and z is from the slab's highest atom under the layer alone. Atoms count as bonded within 1.22 times the sum of their covalent radii plus 0.1 Å, and hollows of different stacking aren't told apart. Wavenumbers are with the slab held still, so by the reduced mass the stretch of a bond to one of its atoms is too low, by up to about half where that atom is much the lighter. The layer is held still too, so the stretch of a heavy atom's bond to one of its light atoms can be several times too low. The layer serves as the surface. Its atoms stay near their places in the lowest arrangement found in which all touch the slab, and none of the slab's moves by over about 1.8 Å. Each energy is taken against that layer alone. Whatever the equation names is added to the whole layer. Whether such a layer would form, or last at a process's temperature, isn't tested here. Each reactant and product is at its lowest found, in a cell of its own with the whole layer.", "the_layer_alone_in_rev-vdW-DF2": {"copies_by_their_bonds": {"Si to 3 Mo and 2 Si": 6, "Si to 2 Mo and 2 Si": 4, "Si to 3 Mo and 1 Si": 2}, "contacts_of_bonding_length_between_copies": {"Si–Si": 9}}, "search": "The learned potential PET-MAD began 18 scans and 40 guesses with the bonds half made, and refined the lowest. DFT tried 3 of its lowest paths, and a lower one may exist. Moves between sites are taken to be faster than the step.", "known_errors": ["Against 15 barriers of small molecules on Ru, Rh, Ir and NiAl, derived from measurements (three are those of functionals that match molecular beams, one of them RPBE), the mean absolute error was 0.41 eV (46% of the mean size) in rev-vdW-DF2, 0.50 (55%) in r²SCAN+rVV10, 0.35 (39%) in optB88-vdW and 0.16 (18%) in RPBE. On average rev-vdW-DF2 put the 7 from the gas 0.56 eV (77%) too low, the 5 splittings on the surface 0.29 eV (31%) too low and the 3 recombinations 0.28 eV (22%) too high. In rev-vdW-DF2, 29 differences between them of over 0.2 eV (0.87 on average) were 58% off, and 86% had the right sign. So rev-vdW-DF2 missed our pass mark (0.2 eV and 25%, with differences under 50% off and 85% right in sign). RPBE met it. Trends between faces are barely tested. No measured case had a halogen, a precursor or a large ligand, or was on Mo or a silicide.", "In all 26 whole reactions that were checked against tabulated enthalpies (of metal halides, carbonyls and RuO₄), all four methods put the way from the gaseous precursor to the film too far uphill, by a mean 1.6 to 1.9 eV a molecule (47% to 57% of the mean size). Their spread doesn't show this error, and how it's shared among the steps is unknown.", "That check is of clean faces. Among spectators only two values were checked, water's binding among O on Ru and CO's barrier to burning among O on Rh (with 0.44 of a layer, against the measured 0.5), and the mean absolute error was 0.18 eV (20% of the mean size) in rev-vdW-DF2, 0.33 (37%) in r²SCAN+rVV10, 0.18 (21%) in optB88-vdW and 0.27 (30%) in RPBE. These are too few for a pass.", "A lower arrangement may exist. A fragment that is no step's reactant has seldom had such a start.", "Of 161 random states and tops on covered faces, a search twice as long from another seed found one lower by over 0.1 eV for 29 (18%), by 1.12 eV at most, and only a higher one for 25. It found one for 1 of the 2 that had none.", "In 14 random cases with no spin in the narrower cells, VASP's r²SCAN+rVV10 gave the saddles' heights over their two ends within 0.008 eV of this program's on average (1.0% of their mean size), and 0.04 eV at worst."], "outcome": "The top is a saddle that was converged on DFT's forces, with a negative curvature along its mode. DFT relaxations from its two sides gave the structures before and after it. Those could stop at 0.05 eV/Å, so either may be a shelf and no true minimum.", "top_above_the_reactants_eV": {"covered": {"rev-vdW-DF2": 0.34, "r²SCAN+rVV10": 0.5, "optB88-vdW": 0.37, "RPBE": 0.56, "range": "0.22 eV, 50% of their mean size (0.16 eV without RPBE)"}, "clean": {"rev-vdW-DF2": 0.19, "r²SCAN+rVV10": 0.35, "optB88-vdW": 0.14, "RPBE": 0.27}}, "top_above_the_free_molecule_eV": {"covered": {"rev-vdW-DF2": -2.46, "r²SCAN+rVV10": -2.59, "optB88-vdW": -2.51, "RPBE": -0.89, "range": "1.70 eV, 80% of their mean size (0.13 eV without RPBE)", "signs": "agree"}, "clean": {"rev-vdW-DF2": -3.53, "r²SCAN+rVV10": -3.54, "optB88-vdW": -3.5, "RPBE": -1.74}}, "top_above_the_products_eV": {"covered": {"rev-vdW-DF2": 0.87, "r²SCAN+rVV10": 1.14, "optB88-vdW": 0.7, "RPBE": 0.8, "range": "0.44 eV, 50% of their mean size (0.44 eV without RPBE)"}, "clean": {"rev-vdW-DF2": 0.61, "r²SCAN+rVV10": 0.57, "optB88-vdW": 0.6, "RPBE": 0.58}}, "reaction_energy_eV": {"covered": {"rev-vdW-DF2": -0.53, "r²SCAN+rVV10": -0.63, "optB88-vdW": -0.33, "RPBE": -0.24, "range": "0.39 eV, 90% of their mean size (0.30 eV without RPBE)", "signs": "agree"}, "clean": {"rev-vdW-DF2": -0.43, "r²SCAN+rVV10": -0.22, "optB88-vdW": -0.45, "RPBE": -0.31}}, "rise_of_the_top_from_the_clean_face_eV": {"rev-vdW-DF2": 1.07, "r²SCAN+rVV10": 0.95, "optB88-vdW": 0.99, "RPBE": 0.86, "range": "0.21 eV, 22% of their mean size (0.12 eV without RPBE)", "signs": "agree"}, "rates": {"about": "By transition-state theory, at kT/h over the highest in free energy of the top and the two sides, with no tunnelling, diffusion or count of equivalent paths. Where two fragments meet, a constant is per site, and is to be multiplied by both coverages. The adsorbate's atoms vibrate harmonically on a rigid slab, with imaginary modes and those under 50 cm⁻¹ raised to that, which understates the entropy of what is loosely bound. They leave out the layer's own vibrations and the entropy of its arrangements.", "°C": [200, 300, 400], "forward": {"rev-vdW-DF2_zero_point_change_to_the_top_eV": -0.01, "rev-vdW-DF2_prefactor_over_the_top_at_300_°C_per_s": "1.6e+12", "log10_rate_constant_per_s": {"rev-vdW-DF2": [8.6, 9.3, 9.7], "r²SCAN+rVV10": [6.9, 7.9, 8.5], "optB88-vdW": [8.4, 9.0, 9.5], "RPBE": [6.3, 7.3, 8.1], "range": [2.3, 2.0, 1.6], "range_without_RPBE": [1.7, 1.4, 1.2]}}, "backward": {"rev-vdW-DF2_zero_point_change_to_the_top_eV": -0.01, "rev-vdW-DF2_prefactor_over_the_top_at_300_°C_per_s": "3.3e+12", "log10_rate_constant_per_s": {"rev-vdW-DF2": [3.3, 4.9, 6.1], "r²SCAN+rVV10": [0.5, 2.6, 4.1], "optB88-vdW": [5.2, 6.5, 7.4], "RPBE": [4.1, 5.6, 6.6], "range": [4.7, 3.9, 3.3], "range_without_RPBE": [4.7, 3.9, 3.3]}}, "from_the_gas": {"about": "Of an ideal gas that is trapped at every collision, and then either leaves or takes this step, on 15 sites a nm².", "collisions_per_site_and_s_at_10_Pa": [4900.0, 4400.0, 4100.0], "log10_chance_per_collision": {"rev-vdW-DF2": [0.0, 0.0, 0.0], "r²SCAN+rVV10": [0.0, 0.0, 0.0], "optB88-vdW": [0.0, 0.0, 0.0], "RPBE": [0.0, 0.0, -0.1], "range": [0.0, 0.0, 0.1], "range_without_RPBE": [0.0, 0.0, 0.0]}}}, "in_rev-vdW-DF2": {"apart": {"MoCl5*": "Mo to 2 Si; Cl to 1 Si (×2)", "MoCl4*": "Mo to 1 Mo and 4 Si; Cl to 1 Si (×3)", "Cl*": "Cl to 1 Si"}, "along_the_path": {"before": {"eV_against_the_top_on_the_structures_mesh": -0.2, "parting_Mo1–Cl4_Å": 2.63, "bonded": "Mo to 3 Si; Cl to 2 Si; Cl to 1 Si (×3)"}, "top": {"eV_against_the_top_on_the_structures_mesh": 0.0, "parting_Mo1–Cl4_Å": 3.33, "bonded": "Mo to 3 Si; Cl to 1 Si (×4)"}, "after": {"eV_against_the_top_on_the_structures_mesh": -0.55, "parting_Mo1–Cl4_Å": 3.73, "bonded": "Mo to 1 Mo and 3 Si; Cl to 1 Si (×3)"}}, "at_the_top": {"bonds_to_the_slab_Å": {"Mo1–Si(l)": [2.4, 2.52, 2.57], "Cl2–Si(l)": [2.36], "Cl3–Si(l)": [2.22], "Cl4–Si(l)": [2.16], "Cl5–Si(l)": [2.41]}, "own_bonds_Å": {"Mo1–Cl2": 2.58, "Mo1–Cl3": 2.68, "Mo1–Cl5": 2.48, "Mo1–Cl6": 2.31}, "bader_charge_e": -1.98, "bader_charges_e": {"Mo1": 0.94, "Cl2": -0.58, "Cl3": -0.62, "Cl4": -0.69, "Cl5": -0.55, "Cl6": -0.48}, "work_function_eV": {"the_layer_alone": 4.97, "with_it": 5.58}, "wavenumbers_cm-1": "59i 46 60 72 76 104 129 138 143 149 161 178 183 203 255 275 281 369", "structure_Å": "Mo1 0.00 0.00 2.88; Cl2 0.20 2.57 2.86; Cl3 -2.51 0.82 3.29; Cl4 -0.68 -3.21 3.46; Cl5 2.02 -1.43 3.14; Cl6 0.08 0.15 5.19; Si(l) 0.22 -2.24 1.76; Si(l) 1.55 0.85 1.02; Si(l) -1.93 -0.33 1.49; Si(l) -0.50 3.69 0.90"}}, "notes": ["Past the top further bonds part, to give MoCl3* + 2 Cl*, so the path doesn't end at the equation's products."], "doubts": ["Some of these results are doubtful; see the notes after them."], "notes_on_the_results": {"doubts": ["On PET-MAD 15 of 112 starts of MoCl5* broke up, so it may split as it lands. Its state is only the lowest that stayed whole.", "On PET-MAD 14 of 112 starts of MoCl5* on the clean face broke up, so it may split as it lands. Its state is only the lowest that stayed whole.", "On PET-MAD 41 of 112 starts of MoCl4* on the clean face broke up, so it may split as it lands. Its state is only the lowest that stayed whole."]}, "run_times": ["a search for a fragment's layers with the learned potential PET-MAD (104 atoms): 2,033 s on 16 vCPUs (AMD EPYC).", "anneals by molecular dynamics, and relaxations with a learned potential, and not DFT (84 atoms): 94 s on one shared H100.", "relaxations with a learned potential, and not DFT (84 atoms): 1 s on one shared H100.", "rev-vdW-DF2 relaxation of a slab in our DFT code, 5 runs (84 atoms): 54 to 105 s each on 16 vCPUs (AMD EPYC, Intel Xeon).", "rev-vdW-DF2 single point on a slab in our DFT code, with a search for lower electronic states, 4 runs (84 to 90 atoms): 22 to 727 s each on 16 vCPUs (AMD EPYC, Intel Xeon).", "a search for a fragment's poses with the learned potential PET-MAD (90 atoms): 1,367 s on 16 vCPUs (AMD EPYC).", "a search for a step's saddles with the learned potential PET-MAD (90 atoms): 886 s on 16 vCPUs (AMD EPYC).", "rev-vdW-DF2 search for a saddle and its ends in our DFT code, with the learned potential PET-MAD choosing the steps (90 atoms): 3,025 s on 16 vCPUs (Intel Xeon).", "r²SCAN+rVV10 single point on a slab in our DFT code, with a search for lower electronic states, 2 runs (84 to 90 atoms): 172 to 233 s each on 16 vCPUs (AMD EPYC, Intel Xeon).", "optB88-vdW single point on a slab in our DFT code, with a search for lower electronic states, 2 runs (84 to 90 atoms): 70 to 80 s each on 16 vCPUs (AMD EPYC, Intel Xeon).", "RPBE single point on a slab in our DFT code, with a search for lower electronic states, 2 runs (84 to 90 atoms): 61 to 69 s each on 16 vCPUs (Intel Xeon).", "rev-vdW-DF2 force constants of an adsorbate by finite differences in our DFT code (90 atoms): 860 s on 16 vCPUs (AMD EPYC)."]}